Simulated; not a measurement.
{"property": "how strain changes a point defect's energies", "host": "rock-salt TaC", "formula": "TaC", "defect": "Zr on a site of Ta", "symbol": "Zr_Ta", "method": "Plane-wave PAW DFT, in a supercell of 128 sites with 6×6×6 k-points, Methfessel–Paxton smearing of 0.2 eV and the defect's own symmetry, at 0 K and without vibrations, dispersion or spin–orbit coupling. It started on that site and was rattled and relaxed, and no other site was searched. PBEsol relaxed the atoms to 0.005 eV/Å without strain, and to 0.01 at each strain of the series. r²SCAN and RPBE each moved the atoms again, without strain. Each method has its own lattice and elastic constants, and its cutoff's middle is 390 eV in PBEsol, 450 eV in r²SCAN and 390 eV in RPBE. Each relaxed cell was searched for lower electronic states of that symmetry. A strained one starts from the unstrained structure and magnetic order, so another form may come lower under strain. Dipoles come from the stress less the perfect supercell's, averaged over the defect's own symmetry.", "known_error": "On about 4×4×4 k-points the main method (PBEsol, or RPBE in Fe, Co and Ni) missed 63 measured volumes of solutes and vacancies in elemental metals by just over 25% of their mean size on average, with every clear sign right, which narrowly fails a mark that was set beforehand. It was worst in iron and for both vacancies that were checked, whose contractions came out about twice the measured ones. No compound was checked. The series' departures from straight lines depend on the k-mesh, and are unsure.", "definitions": "Strain and stress are positive in tension. The conventional cell's a lies along x and its b in the plane of x and y, and tensors are listed as xx, yy, zz, yz, xz and xy. The elastic dipole is minus the formation energy's slope in the strain, with the atoms' chemical potentials fixed. The relaxation volume is that energy's slope in the pressure, where 1 Å³ is 6.24 meV/GPa. It's the crystal's change of volume at a fixed number of sites. An atom's listed neighbours are only its nearest, and may leave out bonds that are over about a tenth longer. Under biaxial strain the crystal is a film on the named plane with a free face, and under uniaxial stress a bar along the named direction with free sides, both by linear elasticity.", "notes": [], "host_crystal": {"space_group": "Fm-3m", "a_b_c_Å": {"PBEsol": [4.439, 4.439, 4.439], "r²SCAN": [4.462, 4.462, 4.462], "RPBE": [4.495, 4.495, 4.495]}, "volume_per_atom_Å3": {"PBEsol": 10.93, "r²SCAN": 11.1, "RPBE": 11.36}, "bulk_modulus_GPa": {"PBEsol": 341, "r²SCAN": 336, "RPBE": 310}, "elastic_constants_in_PBEsol_GPa": {"C11": 774, "C12": 125, "C44": 185}}, "structure_in_PBEsol": {"point_group_within_0.04_Å": "m-3m", "in_words": "One Zr has 6 C at 2.26 Å, and lies on a site of Ta, which in the perfect crystal has 6 neighbours at a mean 2.22 Å.", "nearest_atoms_Å": ["Zr 0.00 0.00 0.00", "C 2.26 0.00 0.00", "C 0.00 0.00 -2.26", "C 0.00 0.00 2.26", "C 0.00 -2.26 0.00", "C 0.00 2.26 0.00", "C -2.26 0.00 0.00"]}, "Bader_charges_and_volumes_in_PBEsol": "Zr +1.82 e and 10.7 Å³; the perfect host's C -1.86 e and 10.9 Å³; the perfect host's Ta +1.86 e and 10.9 Å³", "elastic_dipole_eV": {"PBEsol": [6.2, 6.2, 6.2, 0.0, 0.0, 0.0], "r²SCAN": [6.8, 6.8, 6.8, 0.0, 0.0, 0.0], "RPBE": [6.0, 6.0, 6.0, 0.0, 0.0, 0.0]}, "relaxation_volume_Å3": {"PBEsol": 2.9, "r²SCAN": 3.2, "RPBE": 3.1}, "slopes_of_the_formation_energy": {"meV_per_%_of_biaxial_strain": {"(0 0 1)": {"PBEsol": -105, "r²SCAN": -111, "RPBE": -98}}, "meV_per_%_of_strain_under_uniaxial_stress": {"[1 0 0]": {"PBEsol": -45, "r²SCAN": -47, "RPBE": -42}}}, "agreement_of_the_methods": "Each of the defect's volumes and slopes has 3 methods. Of the 3 that aren't close to zero, they agree on every sign, and their range is a median 12% of the largest size.", "series_in_PBEsol": {"hydrostatic_pressure": {"volume_change_%": [-1.5, 0.0, 1.5], "pressure_GPa": [5.29, 0.0, -4.95], "defect": {"change_in_formation_energy_meV": [94, 0, -93], "mean_distance_from_Zr_to_its_6_nearest_C_Å": [2.251, 2.263, 2.275]}}, "biaxial_strain_on_(0 0 1)": {"strain_%": [-2.0, -1.0, 0.0, 1.0, 2.0], "stress_GPa": [-19.39, -9.12, 0.0, 8.07, 15.18], "volume_change_per_unit_strain": 1.68, "defect": {"change_in_formation_energy_meV": [211, 105, 0, -104, -204], "mean_distance_from_Zr_to_its_6_nearest_C_Å": [2.236, 2.249, 2.263, 2.276, 2.29]}}, "uniaxial_stress_along_[1 0 0]": {"strain_%": [-1.0, 0.0, 1.0], "stress_GPa": [-7.78, 0.0, 7.0], "volume_change_per_unit_strain": 0.72, "defect": {"change_in_formation_energy_meV": [45, 0, -46], "mean_distance_from_Zr_to_its_6_nearest_C_Å": [2.257, 2.263, 2.268]}}}, "run_times": ["PBEsol relaxation, in the DFT code (128 atoms): 251 s on 32 vCPUs (Intel Xeon).", "PBEsol relaxation and search for lower states of the perfect supercell, in the DFT code (128 atoms): 142 s on 32 vCPUs (Intel Xeon).", "PBEsol relaxation and search for lower states, in the DFT code (128 atoms): 442 s on 32 vCPUs (AMD EPYC).", "PBEsol relaxations and searches for lower states under strain of the perfect supercell, in the DFT code, 3 runs (128 atoms): 517 to 1,836 s each on 32 vCPUs (AMD EPYC, Intel Xeon).", "PBEsol relaxations and searches for lower states under strain, in the DFT code, 3 runs (128 atoms): 918 to 3,281 s each on 32 vCPUs (AMD EPYC, Intel Xeon).", "r²SCAN relaxation and search for lower states of the perfect supercell, in the DFT code (128 atoms): 193 s on 32 vCPUs (AMD EPYC).", "r²SCAN relaxation and search for lower states, in the DFT code (128 atoms): 1,001 s on 32 vCPUs (AMD EPYC).", "RPBE relaxation and search for lower states of the perfect supercell, in the DFT code (128 atoms): 167 s on 32 vCPUs (Intel Xeon).", "RPBE relaxation and search for lower states, in the DFT code (128 atoms): 577 s on 32 vCPUs (Intel Xeon)."]}